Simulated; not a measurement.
{"formula": "CaO2", "space_group": "C2/c", "property": "refractive index and optical absorption", "method": {"name": "r²SCAN by independent particles, moved to HSE06's gap, without excitons, local fields, phonons or spin–orbit coupling", "program": "dft", "known_error": "In our tests on 54 crystals with direct gaps over 1.2 eV, it missed the refractive index measured below the gap by 3% on average, while Abbe numbers were about a quarter too high, and absorption near the edge was often only half the measured."}, "notes": ["Local fields, which are strong in a molecule or a molecular ion, would lower the index most along its bonds, and can halve the birefringence.", "Coordinates of k are in the reciprocal axes of the conventional cell.", "The remaining notes are on the crystal's structure and ground state.", "The gap in r²SCAN is typically 20 to 30% too narrow, by our tests."], "structure": {"cell": {"a": 6.768, "b": 3.636, "c": 6.995, "beta": 118.15}, "sites": [["Ca", "4e", 0, 0.1422, 0.25], ["O", "8f", 0.2434, 0.1434, 0.0879]], "relaxed_in": "r²SCAN", "starting_structure": "a calculated one from the Open Quantum Materials Database"}, "values": {"refractive_index_at_long_wavelengths": 1.74, "electronic_permittivity": 3.02, "refractive_index_at_589_nm": 1.76, "refractive_index_at_589_nm_by_polarisation": {"perpendicular to the bc plane": 1.66, "along b": 1.74, "along c": 1.88}, "birefringence_at_long_wavelengths": 0.203, "birefringence_at_589_nm": 0.217, "abbe_number": 49, "onset_of_direct_absorption_at_1_per_μm_eV": 5.86, "onset_above_band_gap_eV": 0.69, "onset_of_direct_absorption_at_10_per_μm_eV": 6.03, "direct_absorption_at_589_nm_per_μm": 0, "efficiency_of_an_ideal_solar_cell_0.5_μm_thick_by_direct_absorption_percent": 0.0}, "measured": ["Measured on CaO2 (tetragonal, I4/mmm): refractive index 1.895 (at 589 nm)."], "ground_state": {"method": "r²SCAN", "program": "dft", "energy_above_hull_meV_per_atom": 0, "magnetic_order": "none"}, "notes_on_the_results": {"notes": ["Every transition is moved up by 1.62 eV, which makes the least direct gap 5.84 eV, as in HSE06. The band gap in HSE06 is 5.17 eV, and without phonons nothing is absorbed between the two.", "The transition across r²SCAN's least direct gap, at a point near k = (0, 0.21, 0), is weak: its Kane energy 2|p|²/m is 0.17 eV, as a mean over polarisations. No transition at that point up to 3.0 eV higher has a mean Kane energy of 1 eV.", "Some polarisation reaches 1 per μm at 5.84 eV, and at 6.02 eV all of them do, a spread of 0.18 eV. The first polarisation lies at 16° from c and the last at 46° from a, 88° apart.", "Up to 13 eV, the mean ε₂, smoothed, has peaks of 2.1 at 6.7 eV and 7.0 at 11.9 eV.", "The onsets share the error of HSE06's gap. In our tests on crystals other than halides to which it gave 4 to 6 eV, HSE06 missed 14 measured band gaps by 0.4 eV on average, nearly always too narrow, and 28 edges of absorption by as much, either way."]}, "run_times": {"this_property": ["HSE06 single point with band energies (6 atoms, 64 k-points, bands at 5 k-points): 6 s on 16 vCPUs (AMD EPYC).", "r²SCAN single point with independent-particle optics, 2 runs (6 atoms, 240 k-points): 7 s (1 k-point for the optics, 21 empty bands) and 81 s (28 empty bands) on 4 vCPUs (AMD EPYC).", "Together these used 7.5 vCPU-minutes."]}}